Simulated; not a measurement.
{"formula": "Ag2HgSiSe2S2", "space_group": "Fmm2", "property": "Seebeck coefficient against doping and temperature", "of": {"carriers": "holes"}, "method": {"name": "Boltzmann equation at a constant relaxation time, on HSE06's bands with spin–orbit coupling, as our own script fitted them to its levels and r²SCAN's", "program": "The DFT code and BoltzTraP2 26.3.1", "known_error": "In our tests on 16 doped crystals with gaps under 1 eV in r²SCAN, it missed 66 measured coefficients by 20 μV/K in the median, and nine in ten by under 70."}, "notes": ["BoltzTraP2 interpolated the bands from 258 k-points that symmetry leaves distinct, and misses further points near the edges by about 1 meV.", "Each mass is that of one parabolic band with as many holes and the same conductivity or Seebeck coefficient.", "While one sign of carrier conducts, the coefficient depends on how the relaxation time changes with energy, and not on its length. The second set of values has scattering in proportion to the density of states, which in doped crystals missed measurements by more, nearly always falling short, and sometimes had the wrong sign.", "The highest power factor is sought among the dopings of 10¹⁷ to 10²¹ per cm³ that give the coefficient the carriers' own sign, and leave the Fermi level within 0.5 eV of the gap.", "Doping only moves the Fermi level in the static crystal's bands, which is crude at 10²¹ per cm³. Phonon drag and polarons are left out, and whether the crystal can be so doped or so heated isn't calculated.", "The remaining notes are on the crystal's structure and ground state.", "r²SCAN puts Cu's and Ag's filled d levels too high, so such a compound's gap is typically 0.6 to 1.1 eV too narrow, and can close."], "caution": "Some of these results are doubtful; see the notes after them.", "values": {"net_doping_per_cm3": [1e+18, 1e+19, 1e+20, 1e+21], "seebeck_coefficient_microvolt_per_K": {"300 K": [530, 334, 159, 47], "600 K": [631, 433, 242, 93], "900 K": [669, 493, 299, 130]}, "seebeck_coefficient_with_scattering_by_density_of_states_microvolt_per_K": {"300 K": [460, 266, 104, 1], "600 K": [564, 367, 181, 28], "900 K": [255, 418, 229, 58]}, "seebeck_coefficient_by_axis_microvolt_per_K": {"a": {"300 K": [531, 336, 160, 49], "600 K": [633, 436, 244, 89], "900 K": [679, 490, 295, 118]}, "b": {"300 K": [532, 336, 158, 27], "600 K": [622, 424, 231, 77], "900 K": [639, 482, 288, 127]}, "c": {"300 K": [490, 293, 111, 164], "600 K": [655, 460, 291, 234], "900 K": [677, 621, 436, 268]}}, "conductivity_over_relaxation_time_1e18_per_ohm_m_s": {"300 K": [0.035, 0.35, 3.3, 25], "600 K": [0.031, 0.3, 2.9, 24], "900 K": [0.027, 0.26, 2.6, 21]}, "conductivity_over_relaxation_time_by_axis_1e18_per_ohm_m_s": {"a": {"300 K": [0.075, 0.75, 7.1, 58], "600 K": [0.066, 0.66, 6.4, 53], "900 K": [0.057, 0.57, 5.6, 46]}, "b": {"300 K": [0.027, 0.27, 2.6, 16], "600 K": [0.023, 0.23, 2.2, 15], "900 K": [0.019, 0.19, 1.8, 14]}, "c": {"300 K": [0.0033, 0.032, 0.24, 1.8], "600 K": [0.0023, 0.023, 0.21, 3.0], "900 K": [0.0032, 0.029, 0.29, 4.1]}}, "undoped_seebeck_coefficient_microvolt_per_K": {"600 K": -599, "900 K": -412}, "undoped_seebeck_coefficient_with_scattering_by_density_of_states_microvolt_per_K": {"600 K": -900, "900 K": -599}, "undoped_seebeck_coefficient_by_axis_microvolt_per_K": {"a": {"600 K": -237, "900 K": -155}, "b": {"600 K": -752, "900 K": -532}, "c": {"600 K": -932, "900 K": -619}}, "undoped_conductivity_over_relaxation_time_1e18_per_ohm_m_s": {"600 K": 0.00014, "900 K": 0.0083}, "undoped_conductivity_over_relaxation_time_by_axis_1e18_per_ohm_m_s": {"a": {"600 K": 0.00015, "900 K": 0.0091}, "b": {"600 K": 0.00018, "900 K": 0.011}, "c": {"600 K": 8.6e-05, "900 K": 0.0052}}, "undoped_carriers_of_each_sign_per_cm3": {"600 K": 770000000000000.0, "900 K": 5.1e+16}, "fermi_level_below_the_valence_band_top_eV": {"300 K": [-0.09, -0.03, 0.05, 0.22], "600 K": [-0.25, -0.13, 0.0, 0.2], "900 K": [-0.43, -0.25, -0.07, 0.17]}, "conductivity_mass_in_electron_masses": {"300 K": [0.8, 0.8, 0.85, 1.1], "600 K": [0.92, 0.93, 0.96, 1.2], "900 K": [1.1, 1.1, 1.1, 1.3]}, "seebeck_mass_in_electron_masses": {"300 K": [1.3, 1.3, 1.4, 1.6], "600 K": [1.4, 1.5, 1.5, 1.6], "900 K": [1.5, 1.5, 1.6, 1.7]}, "highest_power_factor_over_relaxation_time_1e10_W_per_m_K2_s": {"300 K": 8.5, "600 K": 22, "900 K": 36}, "doping_at_that_power_factor_per_cm3": {"300 K": 2e+20, "600 K": 4e+20, "900 K": 7e+20}, "seebeck_coefficient_at_that_power_factor_microvolt_per_K": {"300 K": 132, "600 K": 142, "900 K": 149}, "gap_of_these_bands_eV": 1.08}, "structure": {"cell": {"a": 8.013, "b": 8.198, "c": 11.757}, "sites": [["Ag", "8b", 0.25, 0.25, 0], ["Hg", "4a", 0, 0, 0.2456], ["Si", "4a", 0, 0, 0.7285], ["Se", "8c", 0, 0.2166, 0.8525], ["S", "8d", 0.2166, 0, 0.6229]], "relaxed_in": "r²SCAN", "starting_structure": "a calculated one from the Open Quantum Materials Database"}, "ground_state": {"method": "r²SCAN", "program": "dft", "energy_above_hull_meV_per_atom": 41, "magnetic_order": "none"}, "notes_on_the_results": {"notes": ["The bands are r²SCAN's, corrected by a fit to HSE06's own levels at 50 k-points. Near the edges the fit misses a point that is left out of it by about 4 meV, on average.", "The bands have a gap of 1.08 eV, against a gap of 0.45 eV in r²SCAN with spin–orbit coupling.", "Within 0.3 eV of their top, the valence bands have maxima at the zone-boundary point k = (1, 0, 0) (one valley), at Γ (one valley, 0.21 eV lower) and at Γ (one valley, 0.27 eV lower). Here k is in the reciprocal axes of the conventional cell. Valleys with a barrier of under 15 meV between them count as one.", "The undoped crystal's own electrons and holes change the coefficient by 10 μV/K or more up to 10¹⁸ per cm³ at 900 K, and the second set's often at heavier doping and lower temperature too. Those values hang on the gap, and on giving electrons and holes the same relaxation time.", "The undoped values hang on the gap, and the coefficient above all on the assumption that electrons and holes have the same relaxation time. At 600 and 900 K they hold only for a perfect crystal, since a real one's defects can outnumber so few carriers. At 600 K the coefficient can be tens of μV/K off, since the sums count no state over 18 kT from the Fermi level. At 300 K the gap is too wide for the sums to give them.", "The values without an axis are for grains of all orientations side by side. It can conduct under 5% as well along c as it does at best, so the coefficient there is of little use, and a few carriers of the other sign can set it."]}, "run_times": {"this_property": ["r²SCAN+SOC single point with band energies, 7 runs (8 atoms, 96 k-points): from 11 s (bands at 7 k-points) to 41 s (bands at 128 k-points) on 16 vCPUs (AMD EPYC), summing to 2.3 min.", "Gaussian-process model of a hybrid's correction to the bands, 3 runs: 1 to 2 s each on 4 vCPUs (AMD EPYC), summing to 4 s.", "HSE06+SOC single point with band energies, 2 runs (8 atoms, 16 k-points, light settings): 2.0 min (bands at 19 k-points) and 2.0 min (bands at 24 k-points) on 16 vCPUs (AMD EPYC).", "BoltzTraP2, band interpolation and Boltzmann transport (8 atoms, 10 bands, 258 irreducible k-points): 13 s on 4 vCPUs (AMD EPYC).", "BoltzTraP2, band interpolation and search for valleys (8 atoms, 10 bands, 258 irreducible k-points): 12 s on 4 vCPUs (AMD EPYC).", "Together these used 1.7 vCPU-hours."]}}